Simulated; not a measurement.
{"formula": "ScInF4", "space_group": "C2/c", "property": "point defect", "of": {"defect": "Zn on Sc's site"}, "method": {"name": "r²SCAN supercell at one k-point, searched from several starting structures in PBEsol, corrected for its size, and set against HSE06's band edges", "program": "VASP 6.6.1, with our DFT code for the band edges and the permittivity, and pydefect 0.10.1 for the correction", "known_error": "Twenty-four acceptors' levels were 0.26 eV from measured ones on average, and mostly too deep; formation energies were 0.5 eV off for Schottky and Frenkel pairs, nearly all in halides, and a like calculation of neutral oxygen vacancies was 0.8 eV off."}, "notes": ["Charges from +1 to −1 were calculated, in a supercell of 60 atoms whose images lie 10.3 Å apart. There, at one mean-value k-point, away from Γ, VASP relaxed eight defect structures with PBEsol, and then, with r²SCAN, the best at each charge that the defect held. A relaxation stops, often at its first step in the second functional, once it is predicted to gain under 4 meV more in the first or 8 meV in the second, and that gain is counted. One that runs out of steps may have up to 50 meV left. The size correction (after Kumagai and Oba) uses a static permittivity of 13 to 39 by axis.", "Only the nearest neighbours are listed, so longer bonds may be left out.", "The remaining notes are on the crystal's structure and ground state.", "The gap of a halide in r²SCAN is typically 25 to 35% too narrow, by our tests."], "caution": "Some of these results are doubtful; see the notes after them.", "values": {"stable_charges": null, "transition_levels": null, "formation_energy_with_fermi_level_at_valence_band_top_eV": null, "formation_energy_with_fermi_level_in_mid_gap_eV": null}, "structure": {"cell": {"a": 13.426, "b": 5.235, "c": 5.733, "beta": 106.05}, "sites": [["Sc", "4c", 0.25, 0.25, 0], ["In", "4e", 0, 0.2521, 0.25], ["F", "8f", 0.1078, 0.1024, 0.9403], ["F", "8f", 0.2084, 0.4564, 0.6865]], "relaxed_in": "r²SCAN", "starting_structure": "a calculated one from the Alexandria database"}, "ground_state": {"method": "r²SCAN", "program": "our DFT code", "energy_above_hull_meV_per_atom": 16, "magnetic_order": "none"}, "notes_on_the_results": {"notes": ["The band edges are HSE06's, by our DFT code, 3.7 eV apart. Aligned by the mean electrostatic potential, HSE06's valence-band top lies 0.20 eV below r²SCAN's, and its conduction-band bottom 0.46 eV above r²SCAN's, whose gap is 3.00 eV with the supercell's settings. Unless it is said below, a deep level stays put while those edges move, so its depth changes by that edge's shift.", "The defect's levels aren't settled, since at a charge of +1 the whole cell rearranged. Started from the same rearrangement, the perfect supercell gains nothing that matters in PBEsol, so the rearrangement is the defect's own, and reaches too far for this cell.", "The study goes on without counting those runs of the defect, so none of the numbers below is settled. That leaves no calculated state at a charge of +1, though one there may be stable. It may lie far lower, so any formation energy below may be far too high, and any charge beyond those that were calculated is a guess. As the Fermi level rises through the gap, the defect's charge goes from 0 to −1. (0/−1) lies 0.97 eV above the valence-band top and 2.70 eV below the conduction-band bottom: its hole traps itself on a single In (one with 3 F neighbours). That comes from the closed shell's own orbital, counted from the band edge, which avoids the self-interaction that spreads such a carrier. This level moves with that edge, so HSE06's shift is no part of its depth.", "At a charge of −1, it has 6 F at 2.03 to 2.07 Å, where Sc had 6 F at 2.00 to 2.04 Å. At a charge of 0 the defect has the trapped hole. 62% of its orbital is on one In, with 7% on one F nearby. The In's 3 bonds to F, of 2.37 to 2.48 Å, shorten by between 0.23 and 0.30 Å. The In moves 0.33 Å relative to those neighbours.", "Formation energy, not settled: −0.47 eV with the Fermi level in mid-gap (0.40 eV at the valence-band top and −2.31 eV at the conduction-band bottom), under the conditions of growth that favour the defect most, with chemical potentials, counted from the elements at 0 K, of −0.28 eV for Zn and −5.78 eV for Sc, in equilibrium with elemental In, solid InF₂ from Alexandria, solid ScF₃ from the Materials Project and solid ZnF₂ from the Materials Project. Where the energy is below zero, the defect would form until it had moved the Fermi level. These energies put the crystal 16 meV per atom above its competing phases of other formulas, which is within the functional's error, so it is taken as level with them, which narrows the chemical potentials' range or fixes them.", "At a charge of 0 the defect can capture an electron from the conduction-band bottom, which frees 2.70 eV. Its luminescence isn't settled, since its levels aren't, so these numbers are only for information. The atoms then move, by 4.7 amu^½ Å in mass-weighted distance, and give 1.27 eV to phonons, so the emission peaks at 1.43 eV. Of that relaxation, 0.46 eV is the correction for the cell's size, mostly for the ions' polarisation beyond it. The motion and its forces are only those within the cell. By the forces that set off that motion, the phonons' mean energy is 42 meV, and so the Huang–Rhys factor is 31. That makes the band 0.54 eV wide at half its height in the cold, and 0.66 eV at 300 K. The two states' parabolas cross 0.40 eV up, which is the classical barrier to capture without light. Any error in HSE06's gap passes into these energies.", "At a charge of +1 at least one starting structure didn't settle, or rearranged the whole cell, and is left out.", "These further numbers aren't settled. A state at a charge of +1 isn't counted, since the whole cell rearranged. If it is counted, then by r²SCAN's own states, at +1, 0 and −1, without the trapped one, (+1/−1) lies 0.78 eV above the valence-band top."]}, "run_times": {"this_property": ["Our DFT code, r²SCAN single point (12 atoms, 48 k-points): 6 s on 4 vCPUs (AMD EPYC).", "Our DFT code, HSE06 single point with band energies (12 atoms, 48 k-points, bands at 2 k-points): 67 s on 16 vCPUs (AMD EPYC).", "Our DFT code, r²SCAN single point with band energies (12 atoms, 100 k-points, bands at 4 k-points): 9 s on 4 vCPUs (AMD EPYC).", "Our DFT code, r²SCAN DFPT Γ-point phonons, permittivity and Born charges with their ground state (12 atoms, 75 k-points, further k-points of its own for the field's response): 51 s on 16 vCPUs (AMD EPYC).", "pydefect, finite-size charge corrections, 13 runs: 2 to 3 s each on 4 vCPUs (AMD EPYC), summing to 36 s.", "Its runs, timed or not, include those on the perfect crystal, and any on an element, but not those behind its hull of competing phases."]}}